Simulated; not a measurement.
{"formula": "BaIrSb", "space_group": "P2_13", "property": "optical response and colour of a metal", "method": {"name": "r²SCAN+rVV10", "program": "dft", "known_error": "In our tests on 21 metals, its reflectance near 633 nm missed the measured one by 4 percentage points in the median, but by 19 to 28 in copper, TiN and AuAl₂, and in an earlier test by 38 in VN."}, "notes": ["The spectrum is that of independent particles, without local fields or spin–orbit coupling. The free electrons' damping isn't calculated, but taken as 0.1 eV. The transitions between bands are smeared by 0.1 eV, and their lifetimes, which would smooth peaks and dips, are left out.", "A reflectance is a flat surface's at normal incidence, and the colour is that of its mirror reflection in daylight. They and ε are means over polarisations. The film is free-standing and has that mean ε, and the sunlight is AM1.5G. The sphere is far smaller than the wavelength, and a value for a range is a mean over photon energy. The dip is the lowest clear local minimum from 390 to 750 nm, and its place is only rough.", "The lowest plasmon is taken as the first energy at which ε₁ rises through zero with an ε₂ under 2, or under 5 if that zero is sharp. The strongest peak of energy loss can lie far higher. Over 8 eV ε₁ often grazes zero, so the plasmon can be many eV wide, and another zero could have counted. Its energy hasn't been tested against measurement."], "values": {"unscreened_plasma_energy_of_free_electrons_eV": 2.39, "lowest_plasmon_eV": 11.56, "interband_onset_eV": null, "reflectance_percent": {"450 nm": 49, "550 nm": 54, "633 nm": 44, "650 nm": 43}, "permittivity_at_633_nm": {"ε1": 8.8, "ε2": 15}, "dip_in_reflectance": {"wavelength_nm": 690, "reflectance_percent": 42}, "interband_ε2": {"0.5 eV": 17, "0.75 eV": 21, "1 eV": 21, "1.25 eV": 21, "1.5 eV": 17, "2 eV": 16, "3 eV": 8.4, "5 eV": 6.4}, "colour_CIELAB": {"L*": 77, "a*": -6, "b*": 3, "C*": 7}, "sunlight_absorbed_by_an_opaque_piece_percent": 52, "daylight_through_a_10_nm_film_percent": 24, "absorption_of_a_small_sphere_in_water_um2_per_um3": {"400 to 700 nm": 19, "700 to 1350 nm": 6.2}, "mean_interband_ε2_from_800_to_2500_nm": 20}, "structure": {"cell": {"a": 7.023}, "sites": [["Ba", "4a", 0.102, 0.102, 0.102], ["Ir", "4a", 0.8348, 0.8348, 0.8348], ["Sb", "4a", 0.4084, 0.4084, 0.4084]], "relaxed_in": "r²SCAN+rVV10", "starting_structure": "a calculated one from the Alexandria database"}, "ground_state": {"method": "r²SCAN+rVV10", "program": "dft", "energy_above_hull_meV_per_atom": 83, "magnetic_order": "none"}, "notes_on_the_results": {"notes": ["The mean ε₁ first rises through zero at 0.47 eV, but with an ε₂ of 23 that is too damped to count as a plasmon. The lowest zero that is sharp, or has little loss, is the plasmon at 11.56 eV.", "Up to 8 eV, the mean ε₂ of the transitions between bands has local peaks of 22 at 0.9 eV, 22 at 2.2 eV and 6.4 at 5.0 eV. It is already over 1 at 0.3 eV, the lowest energy that is looked at, so no onset is given. A clear window, in which it stays under 1 just above the plasmon, is looked for only where the plasmon lies under 5 eV.", "Between 0.5 and 5 eV, a small sphere of it in water absorbs with its most prominent peak at 4.33 eV, where its cross-section for each volume is 50 μm² per μm³ and ε is 1.1 + 5.5i. The sphere's plasmon needs ε₁ near −3.5 and a small ε₂."]}, "run_times": {"this_property": ["r²SCAN+rVV10 single point with independent-particle optics (12 atoms, 250 k-points, 219 bands, k·p interpolation between the k-points): 3.0 min on 4 vCPUs (Intel Xeon)."]}}